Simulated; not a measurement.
{"formula": "Ni2ZnGa4", "space_group": "R-3m", "property": "relaxed structure and formation energy", "method": {"name": "r²SCAN", "program": "dft", "known_error": "On alloys and other crystals with few anions or none in our tests, it missed measured formation enthalpies by 0.05 eV per atom and volumes by 1.5% on average. Its competing phases and elements may have used any of our builds. Put on one zero, their energies agreed within 0.13 meV per atom in nine of ten, but about one magnetic run in fifty ended in another state."}, "notes": ["A learned potential took the relaxation's first steps, and DFT finished it. No distortion of lower symmetry was looked for, except any that an order of spins or orbitals brings, so the crystal may be unstable against one.", "The hull is built from a list of measured and predicted phases of these elements, in the same method. Most of those were relaxed by a learned potential and then loosely by DFT, which in a few left the potential's cell as it was.", "In our tests the cohesive energies of 22 transition metals missed by 0.4 eV per atom on average, and a compound carries its elements' errors in proportion.", "The states at the Fermi level are averaged over about 0.1 eV.", "A label such as Ga1 counts that element's sites, in the structure's order.", "The formation energy is relative to ferromagnetic fcc Ni, hcp Zn and α-Ga.", "Our list of phases has no other structure of this formula, so none was compared."], "structure": {"cell": {"a": 3.9, "c": 24.751}, "sites": [["Ni", "6c", 0, 0, 0.0971], ["Zn", "3a", 0, 0, 0], ["Ga", "6c", 0, 0, 0.1966], ["Ga", "6c", 0, 0, 0.3984]], "relaxed_in": "r²SCAN", "before_relaxation": {"source": "a calculated one from the Alexandria database", "space_group": "R-3m", "cell": {"a": 3.948, "c": 25.154}, "sites": [["Ni", "6c", 0, 0, 0.0973], ["Zn", "3a", 0, 0, 0], ["Ga", "6c", 0, 0, 0.1971], ["Ga", "6c", 0, 0, 0.3975]]}}, "values": {"formation_energy_eV_per_atom": -0.225, "energy_above_hull_meV_per_atom": 93, "cohesive_energy_eV_per_atom": 3.39, "band_gap_eV": 0.0, "states_at_fermi_level_per_eV_per_atom": 0.4, "unenhanced_sommerfeld_coefficient_mJ_per_K2_per_mol_of_atoms": 0.95, "density_g_per_cm3": 7.05, "volume_Å3_per_atom": 15.53, "magnetic_order": "none", "dimensions_of_bonding": 3, "is_polar": false, "nearest_neighbours_Å": {"Ni–Ga": 2.39, "Ni–Zn": 2.4}, "neighbours": {"Ni": "7 Ga (3 at 2.39 and 4 at 2.46 Å) and 1 Zn at 2.40 Å", "Zn": "2 Ni at 2.40 Å (180° apart) and 6 Ga at 2.77 Å", "Ga1": "4 Ni at 2.46 Å and 6 Ga (3 at 2.70 and 3 at 2.87 Å)", "Ga2": "3 Ni at 2.39 Å, 3 Zn at 2.77 Å and 3 Ga at 2.87 Å"}, "shortest_distances_of_other_pairs_Å": {"Ni–Ni": 3.9, "Zn–Zn": 3.9}, "lowest_mixture_of_other_formulas": [{"formula": "Ni3Ga7", "space_group": "R-3m", "share_of_atoms": 0.727, "formation_energy_eV_per_atom": -0.337, "structure_is_from": "our own calculations"}, {"formula": "Ni2Zn11", "space_group": "I-43m", "share_of_atoms": 0.169, "formation_energy_eV_per_atom": -0.168, "structure_is_from": "the Materials Project"}, {"formula": "Ni2Ga3", "space_group": "P-3m1", "share_of_atoms": 0.104, "formation_energy_eV_per_atom": -0.426, "structure_is_from": "the Materials Project"}], "energy_above_that_mixture_meV_per_atom": 93}, "notes_on_the_results": {"notes": ["No lower state came from starting with parallel or opposed spins."]}, "run_times": {"relaxation_and_ground_state": ["The learned potential PET-OMat, first guess at the structure, which DFT may not use (7 atoms): 11 s on 4 vCPUs (AMD EPYC).", "r²SCAN single point, 9 runs: from 6 s (7 atoms, 392 k-points, light settings) to 21 s (14 atoms, 196 k-points, spin-polarised, light settings) on 4 vCPUs (AMD EPYC), summing to 97 s.", "r²SCAN single point, 2 runs (14 atoms, 196 k-points, spin-polarised, light settings): 11 s each on 16 vCPUs (AMD EPYC).", "r²SCAN relaxation (7 atoms, 392 k-points, 5 steps): 11 s on 4 vCPUs (AMD EPYC).", "r²SCAN relaxation (7 atoms, 800 k-points, 5 steps): 14 s on 16 vCPUs (AMD EPYC).", "r²SCAN single point with band energies (7 atoms, 400 k-points, bands at 276 k-points): 9 s on 16 vCPUs (AMD EPYC).", "Together these used 20 vCPU-minutes."]}}